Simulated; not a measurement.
{"formula": "Rb3Tl3CrBr8", "space_group": "C2/m", "property": "effective masses", "method": {"name": "r²SCAN+U+rVV10 without spin–orbit coupling or phonons, as the bare bands' conductivity masses, averaged over each edge's carriers at 300 K", "program": "The DFT code and BoltzTraP2 26.3.1"}, "notes": ["A carrier's mass is the harmonic mean over directions.", "The distance to the next band is the least at one k-point, among the states within 0.1 eV of the edge.", "A density-of-states mass is that of one band with both spins which would hold as many carriers.", "Spin–orbit coupling on its heavy atoms can change the masses markedly.", "The moments are held in their order, which a real crystal may have lost at 300 K. Another order, even of nearly the same energy, can halve or double a heavy mass.", "These masses can depend strongly on the U, and with the same U two codes differed by a quarter in one of our tests. Real carriers in such a crystal may hop as small polarons, which are left out.", "Coordinates of k are in the reciprocal axes of the conventional cell.", "The remaining notes are on the crystal's structure and ground state.", "In our tests on five chlorides and bromides, the gap in r²SCAN with a U was up to 1.5 eV too narrow.", "r²SCAN+U+rVV10 can choose the wrong magnetic order, or give one to a crystal that really has none.", "With a U, an order of the d orbitals can distort a crystal far more than it really does."], "caution": "Some of these results are doubtful; see the notes after them.", "values": {"electron_mass_mₑ": 4.5, "electron_masses_by_direction_mₑ": {"along c": 1.9, "along b": 8.2, "normal to the bc plane": 37}, "electron_density_of_states_mass_mₑ": 3.8, "effective_density_of_conduction_states_at_300_K_per_cm3": 1.8e+20, "conduction_bottom_at": "near k = (0.99, 0.43, −0.5)", "distance_to_the_next_conduction_band_of_its_spin_eV": 1.25, "distance_to_the_conduction_bottom_of_the_other_spin_eV": 1.3, "hole_mass_mₑ": 14, "hole_masses_by_direction_mₑ": {"at 4° from a": 7.0, "along b": 19, "at 4° from the normal to the ab plane": 49}, "hole_density_of_states_mass_mₑ": 5.3, "effective_density_of_valence_states_at_300_K_per_cm3": 3.1e+20, "valence_top_at": "Γ", "distance_to_the_next_valence_band_of_its_spin_eV": 0.71, "distance_to_the_valence_top_of_the_other_spin_eV": 1.01}, "structure": {"cell": {"a": 15.996, "b": 9.461, "c": 9.274, "beta": 123.96}, "sites": [["Rb", "2a", 0, 0, 0], ["Rb", "4f", 0.25, 0.25, 0.5], ["Tl", "2d", 0, 0.5, 0.5], ["Tl", "4e", 0.25, 0.25, 0], ["Cr", "2b", 0, 0.5, 0], ["Br", "4i", 0.2528, 0, 0.2489], ["Br", "4i", 0.2701, 0, 0.7764], ["Br", "8j", 0.0018, 0.3058, 0.8034]], "relaxed_in": "r²SCAN+U+rVV10 (U = 1 eV on Cr)", "starting_structure": "a calculated one from the Alexandria database"}, "ground_state": {"method": "r²SCAN+U+rVV10", "program": "dft", "energy_above_hull_meV_per_atom": 59, "magnetic_order": "ferromagnetic", "kind_of_order_is_decided_in_this_method": false}, "notes_on_the_results": {"notes": ["The gap of these bands, 1.40 eV, is well under HSE06's, 2.90, but HSE06 can overstate the gaps of such compounds, so either may be the nearer.", "The remaining notes are on the crystal's structure and ground state.", "The crystal's relaxation began in space group R-3m with 15 atoms in the primitive cell, and didn't keep that symmetry.", "The magnetic order is undecided, since the lowest states are too close to rank with confidence. The spins lie 9.3 Å or more apart and hardly couple, so they would be paramagnetic at all but the lowest temperatures.", "The gap depends on the order: in r²SCAN+U+rVV10 and on the same k-points, another state, with opposed spins and no net moment, has a gap that is 0.08 eV wider."], "on_the_method": {"known_error": "We have no test on magnets or on bands as narrow as its electrons' and holes', whose masses depend strongly on the functional and the U, and whose real carriers often hop as small polarons."}}, "run_times": {"this_property": ["r²SCAN+U+rVV10 single point with band energies, 5 runs (15 atoms, 4×4×4 k-mesh, spin-polarised): from 13 s (bands at 32 k-points) to 1.8 min (bands at 320 k-points) on 16 vCPUs, summing to 4.9 min.", "BoltzTraP2, band interpolation and Boltzmann transport (15 atoms, 2 bands, 210 irreducible k-points): 3 s on 4 vCPUs (AMD EPYC).", "Together these used 79 vCPU-minutes."]}}